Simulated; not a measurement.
{"formula": "CsIO3", "space_group": "R3m", "property": "orbital make-up of the electronic states", "method": {"name": "r²SCAN, with Löwdin's projections of the states", "program": "our DFT code", "known_error": "In our tests on 61 crystals, our DFT code and VASP agreed within 0.05 eV on a centre and 1 point on a share nine times in ten, but another choice of orbitals often changes a share by 10 to 60% of itself, and typically moves a centre by 0.1 eV, or by 0.3 for an early metal's d and 0.7 for a metal's p."}, "notes": ["Our DFT code projects the states on free atoms' orbitals, made orthogonal by Löwdin's method, and our own script averages over energy, so counts and shares are approximate.", "A shell's centre is the mean energy of the middle 80% of its filled states, over all its element's atoms, and its marks are the means around their 10% and 90% points. Its count includes its share of the bonds, so a formally empty shell has one too.", "What a shell has below the lowest energy that is counted, as in the 2s bands of N, O and F, is left out, so its count can be short.", "Energies are from the valence-band top, and states are counted down to −12 eV, or −17 for Cs 5p. A shell may have gaps between its marks, so its centre is a mean and needn't be a level. Weight in a distant band can pull a mark far out, and the centre too.", "The shares of the highest filled and the lowest empty state are means over any states that are degenerate with them. Those within 0.3 eV can differ, since a flatter band nearby can outweigh that state.", "The rest of the states lies in shells that aren't named, such as most elements' outer s, or in no orbital, as between the atoms. Most metals' empty p shells aren't projected on, so their neighbours' counts and shares take in part of that weight.", "The empty d shell of Cs isn't projected on, so the other atoms' shares take in part of that weight.", "These states are calculated without spin–orbit coupling, which would split Cs 5p and I 5p.", "The remaining notes are on the crystal's structure and ground state.", "The gap in r²SCAN is typically 20 to 30% too narrow, by our tests.", "With spin–orbit coupling a gap in r²SCAN is usually too narrow, so it needn't be nearer the real one than the gap without."], "structure": {"cell": {"a": 6.632, "c": 8.122}, "sites": [["Cs", "3a", 0, 0, 0], ["I", "3a", 0, 0, 0.4823], ["O", "9b", 0.1399, 0.8601, 0.3787]], "relaxed_in": "r²SCAN", "starting_structure": "a calculated one from the Open Quantum Materials Database"}, "values": {"filled_shells": {"Cs 5p": {"electrons_per_atom": 6.0, "centre_eV": -6.14, "lower_mark_eV": -6.4, "upper_mark_eV": -5.2}, "I 5p": {"electrons_per_atom": 2.3, "centre_eV": -4.78, "lower_mark_eV": -7.3, "upper_mark_eV": -2.5}, "O 2p": {"electrons_per_atom": 5.0, "centre_eV": -1.97, "lower_mark_eV": -5.3, "upper_mark_eV": -0.7}}, "shares_within_0.3_eV_of_the_valence_band_top_percent": {"O 2p": 75, "I 5p": 11, "the rest": 14}, "shares_within_0.3_eV_of_the_conduction_band_bottom_percent": {"I 5p": 56, "O 2p": 29, "the rest": 15}, "shares_of_the_highest_filled_state_percent": {"O 2p": 68, "I 5p": 16, "the rest": 16}, "shares_of_the_lowest_empty_state_percent": {"I 5p": 57, "O 2p": 29, "the rest": 15}}, "ground_state": {"method": "r²SCAN", "program": "our DFT code", "energy_above_hull_meV_per_atom": 0, "magnetic_order": "none"}, "notes_on_the_results": {"notes": ["The highest energy at which Cs 5p holds most of the states is −5.87 eV, and the next band begins 0.25 eV above that."]}, "run_times": {"this_property": ["Our DFT code, r²SCAN single point with density of states (5 atoms, 6×6×6 k-mesh, 12×12×12 k-mesh for the density of states): 15 s on 4 vCPUs (AMD EPYC)."]}}